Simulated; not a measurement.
{"formula": "Nb3TeI6Br", "space_group": "P3m1", "property": "orbital make-up of the electronic states", "method": {"name": "r²SCAN+rVV10, with Löwdin's projections of the states", "program": "our DFT code", "known_error": "In our tests on 61 crystals, our DFT code and VASP agreed within 0.05 eV on a centre and 1 point on a share nine times in ten, but another choice of orbitals often changes a share by 10 to 60% of itself, and typically moves a centre by 0.1 eV, or by 0.3 for an early metal's d and 0.7 for a metal's p."}, "notes": ["Our DFT code projects the states on free atoms' orbitals, made orthogonal by Löwdin's method, and our own script averages over energy, so counts and shares are approximate.", "A shell's centre is the mean energy of the middle 80% of its filled states, over all its element's atoms, and its marks are the means around their 10% and 90% points. Its count includes its share of the bonds, so a formally empty shell has one too.", "Energies are from the valence-band top, and states are counted down to −17 eV. A shell may have gaps between its marks, so its centre is a mean and needn't be a level. Weight in a distant band can pull a mark far out, and the centre too.", "The shares of the highest filled and the lowest empty state are means over any states that are degenerate with them. Those within 0.3 eV can differ, since a flatter band nearby can outweigh that state.", "The rest of the states lies in shells that aren't named, such as most elements' outer s, or in no orbital, as between the atoms. Most metals' empty p shells aren't projected on, so their neighbours' counts and shares take in part of that weight.", "These states are calculated without spin–orbit coupling, which would split Br 4p, I 5p and Te 5p."], "caution": "The crystal's structure or ground state is in some doubt; see the notes after the results.", "values": {"filled_shells": {"Nb 4d": {"electrons_per_atom": 4.2, "centre_eV": -2.07, "lower_mark_eV": -6.3, "upper_mark_eV": -0.1}, "Te 5s": {"electrons_per_atom": 1.8, "centre_eV": -10.86, "lower_mark_eV": -10.9, "upper_mark_eV": -7.1}, "Te 5p": {"electrons_per_atom": 4.1, "centre_eV": -2.47, "lower_mark_eV": -4.5, "upper_mark_eV": -1.0}, "I 5p": {"electrons_per_atom": 5.1, "centre_eV": -2.98, "lower_mark_eV": -4.7, "upper_mark_eV": -1.2}, "Br 4p": {"electrons_per_atom": 5.4, "centre_eV": -3.38, "lower_mark_eV": -4.8, "upper_mark_eV": -1.7}}, "shares_within_0.3_eV_of_the_valence_band_top_percent": {"Nb 4d": 79, "I 5p": 13, "Te 5p": 5, "Br 4p": 1, "the rest": 3}, "shares_within_0.3_eV_of_the_conduction_band_bottom_percent": {"Nb 4d": 70, "I 5p": 25, "Te 5p": 1, "Te 5s": 1, "the rest": 3}, "shares_of_the_highest_filled_state_percent": {"Nb 4d": 70, "I 5p": 23, "Te 5p": 4, "the rest": 3}, "shares_of_the_lowest_empty_state_percent": {"Nb 4d": 74, "I 5p": 20, "Te 5p": 1, "the rest": 4}}, "structure": {"cell": {"a": 7.591, "c": 6.969}, "sites": [["Nb", "3d", 0.1336, 0.8664, 0], ["Te", "1a", 0, 0, 0.2949], ["I", "3d", 0.5015, 0.4985, 0.2247], ["I", "3d", 0.8301, 0.1699, 0.7355], ["Br", "1b", "1/3", "2/3", 0.8124]], "relaxed_in": "r²SCAN+rVV10", "starting_structure": "a calculated one, made by putting other elements into a structure from the Materials Project or the Crystallography Open Database and relaxing it with the learned potential PET-OMat"}, "ground_state": {"method": "r²SCAN+rVV10", "program": "our DFT code", "energy_above_hull_meV_per_atom": 23, "magnetic_order": "none"}, "repeats": [{"of": "the analysis of the shells", "report": ["Our own script projected VASP's r²SCAN+rVV10 states of our DFT code's structure on free atoms' orbitals, made orthogonal by Löwdin's method, so counts and shares are approximate.", "Filled states per atom, of the shells that this analysis covers, with their centre, and in brackets their mean energies around the 10% and the 90% mark: Nb 4d, 4.2 electrons at −2.07 eV (−6.26 to −0.12); Te 5s, 1.8 electrons at −10.86 eV (−10.89 to −7.07); Te 5p, 4.1 electrons at −2.47 eV (−4.52 to −0.95); I 5p, 5.1 electrons at −2.98 eV (−4.73 to −1.17); Br 4p, 5.4 electrons at −3.38 eV (−4.83 to −1.74).", "Energies are from the valence-band top, and states are counted down to −17 eV. A shell may have gaps between its marks, and a little weight in a distant band can pull either one far out."]}, {"of": "the analysis of the band edges", "report": ["Our own script projected VASP's r²SCAN+rVV10 states of our DFT code's structure on free atoms' orbitals, made orthogonal by Löwdin's method, so counts and shares are approximate.", "States within 0.3 eV of the valence-band top: 79% Nb 4d, 13% I 5p, 5% Te 5p and 1% Br 4p. The highest filled state itself is 70% Nb 4d, 23% I 5p, 4% Te 5p and 3% in other orbitals.", "States within 0.3 eV of the conduction-band bottom: 70% Nb 4d, 25% I 5p, 1% Te 5p, 1% Te 5s and 3% in other orbitals. The lowest empty state itself is 74% Nb 4d, 20% I 5p, 1% Te 5p and 4% in other orbitals.", "The analysis covers only Nb 4d, Te 5s, Te 5p, I 5p and Br 4p, so any other shell, such as the s of Nb, counts among the other orbitals, however large its part."]}], "notes_on_the_results": {"notes": ["The remaining notes are on the crystal's structure and ground state.", "At its size, the gap in r²SCAN+rVV10 is typically 20 to 40% too narrow, by our tests, and can be under half the real one."]}, "run_times": {"this_property": ["Our DFT code, r²SCAN+rVV10 single point with density of states (11 atoms, 5×5×5 k-mesh, 648-point k-mesh for the density of states): 52 s on 16 vCPUs (Intel Xeon)."]}}